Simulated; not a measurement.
{"formula": "CsBaVS4", "space_group": "P2_1/m", "property": "Bader charges", "method": {"name": "r²SCAN+rVV10, with Bader's analysis of the density", "program": "our DFT code", "known_error": "In our tests on over 100 crystals, our DFT code's and VASP's mean charges of an element differed by 0.01 e in the median, and by about 0.3 e at most, in perchlorates, where our DFT code's match a calculation with all the electrons."}, "notes": ["Sites are numbered by element in the order of the structure's list, and are given only where an element's atoms differ by 0.05 e or more.", "A Bader charge is not an oxidation state: in a salt it's usually smaller, and in an alloy it also counts how the atoms share the space.", "Our own script averages the atoms' charges, and gives any maximum of the density on a bond between two like atoms of a non-metal or metalloid to those atoms.", "The remaining notes are on the crystal's structure and ground state.", "The gap in r²SCAN+rVV10 is typically 20 to 30% too narrow, by our tests."], "caution": "The crystal's structure or ground state is in some doubt; see the notes after the results.", "structure": {"cell": {"a": 6.56, "b": 6.841, "c": 9.801, "beta": 110.28}, "sites": [["Cs", "2e", 0.152, 0.25, 0.4078], ["Ba", "2e", 0.2818, 0.25, 0.9752], ["V", "2e", 0.6644, 0.25, 0.7927], ["S", "2e", 0.8325, 0.25, 0.0272], ["S", "2e", 0.8886, 0.25, 0.6797], ["S", "4f", 0.5409, 0.4991, 0.2603]], "relaxed_in": "r²SCAN+rVV10", "starting_structure": "a calculated one from the Alexandria database"}, "values": {"mean_charges_e": {"Cs": 0.84, "Ba": 1.5, "V": 1.6, "S": -0.98}, "charges_of_unlike_sites_e": {"S1": -1.07, "S2": -0.96, "S3": -0.95}, "mean_basin_volumes_Å3": {"Cs": 37.5, "Ba": 26.3, "V": 9.5, "S": 33.2}}, "ground_state": {"method": "r²SCAN+rVV10", "program": "our DFT code", "energy_above_hull_meV_per_atom": 10, "magnetic_order": "none"}, "notes_on_the_results": {"notes": ["The remaining notes are on the crystal's structure and ground state.", "The crystal lies 10 meV per atom above another structure of this formula, one from the Materials Project in space group Pnma."]}, "run_times": {"this_property": ["Our DFT code, r²SCAN+rVV10 single point with Bader charges (14 atoms, 96 k-points): 15 s on 16 vCPUs (Intel Xeon)."]}}